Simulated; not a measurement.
{"formula": "CsLiReCl6", "space_group": "P312", "property": "relaxed structure and formation energy", "method": {"name": "r²SCAN+rVV10", "program": "dft"}, "notes": ["A learned potential took the relaxation's first steps, and DFT finished it. No distortion of lower symmetry was looked for, except any that an order of spins or orbitals brings, so the crystal may be unstable against one.", "The values with spin–orbit coupling rest on a further run, with no atom moved and the spins started along c. All the others leave it out.", "The hull is built from a list of measured and predicted phases of these elements, in the same method. Most of those were relaxed by a learned potential and then loosely by DFT, which in a few left the potential's cell as it was.", "In our tests the cohesive energies of 22 transition metals missed by 0.4 eV per atom on average, and a compound carries its elements' errors in proportion.", "The formation energy is relative to bcc Cs, bcc Li, hcp Re and Cl₂ molecules.", "Our list of phases has no other structure of this formula, so none was compared.", "Its gap is called direct or indirect in the zone of the magnetic cell, which is twice as large as the crystal's primitive cell and folds its bands.", "Without a U, the gap in r²SCAN+rVV10 of a compound with moments on an open d shell can be several times too narrow.", "With spin–orbit coupling a gap in r²SCAN+rVV10 is usually too narrow, so it needn't be nearer the real one than the gap without.", "The magnetic orders were compared without spin–orbit coupling, which is strong on Re, and can change which is lowest.", "r²SCAN+rVV10 can choose the wrong magnetic order, or give one to a crystal that really has none."], "values": {"formation_energy_eV_per_atom": -1.535, "energy_above_hull_meV_per_atom": 45, "cohesive_energy_eV_per_atom": 3.57, "band_gap_eV": 2.03, "gap_is_direct": false, "least_direct_gap_eV": 2.06, "density_g_per_cm3": 3.3, "volume_Å3_per_atom": 30.1, "magnetic_order": "antiferromagnetic", "kind_of_order_is_decided_in_this_method": true, "net_moment_μB_per_formula_unit": 0.0, "formation_energy_with_spin_orbit_eV_per_atom": -1.528, "band_gap_with_spin_orbit_eV": 1.77, "dimensions_of_bonding": 3, "is_polar": false, "nearest_neighbours_Å": {"Re–Cl": 2.36, "Li–Cl": 2.53, "Cs–Cl": 3.41}, "neighbours": {"Cs": "6 Cl at 3.41 Å", "Li": "6 Cl at 2.53 Å [LiCl₆ octahedron, angles 80 to 94°]", "Re": "6 Cl at 2.36 Å [ReCl₆ octahedron, angles 87 to 94°]", "Cl": "1 Re at 2.36 Å, 1 Li at 2.53 Å and 1 Cs at 3.41 Å"}, "shortest_distances_of_other_pairs_Å": {"Li–Re": 3.66}, "lowest_mixture_of_other_formulas": [{"formula": "Cs2ReCl6", "space_group": "Fm-3m", "share_of_atoms": 0.5, "formation_energy_eV_per_atom": -1.718, "structure_is_from": "the Materials Project"}, {"formula": "ReCl4", "space_group": "P2/c", "share_of_atoms": 0.278, "formation_energy_eV_per_atom": -0.897, "structure_is_from": "the Materials Project"}, {"formula": "LiCl", "space_group": "Fm-3m", "share_of_atoms": 0.222, "formation_energy_eV_per_atom": -2.126, "structure_is_from": "the Materials Project"}], "energy_above_that_mixture_meV_per_atom": 45}, "structure": {"cell": {"a": 6.337, "c": 7.79}, "sites": [["Cs", "1a", 0, 0, 0], ["Li", "1d", "1/3", "2/3", 0.5], ["Re", "1f", "2/3", "1/3", 0.5], ["Cl", "6l", 0.3718, 0.0201, 0.6755]], "relaxed_in": "r²SCAN+rVV10", "before_relaxation": {"source": "a calculated one from the Alexandria database", "space_group": "P312", "cell": {"a": 6.549, "c": 7.804}, "sites": [["Cs", "1a", 0, 0, 0], ["Li", "1d", "1/3", "2/3", 0.5], ["Re", "1f", "2/3", "1/3", 0.5], ["Cl", "6l", 0.3816, 0.0257, 0.6759]]}}, "notes_on_the_results": {"notes": ["Through its 6 Cl, Li shares edges with 3 Re. Through its 6 Cl, Re shares edges with 3 Li. That count leaves out Cs."], "on_the_method": {"known_error": "On compounds with a large volume per atom in our tests, it missed measured formation enthalpies by 0.06 eV per atom and volumes by 1.7% on average. Its competing phases and elements may have used any of our builds. Put on one zero, their energies agreed within 0.13 meV per atom in nine of ten, but about one magnetic run in fifty ended in another state."}}, "run_times": {"relaxation_and_ground_state": ["The learned potential PET-MAD, first guess at the structure, which DFT may not use (9 atoms): 10 s on 4 vCPUs (AMD EPYC).", "r²SCAN+rVV10 single point, 7 runs: from 5 s (9 atoms, 3×3×3 k-mesh, light settings) to 12 s (18 atoms, 12 k-points, spin-polarised, light settings) on 4 vCPUs (Intel Xeon), summing to 67 s.", "r²SCAN+rVV10 single point, 2 runs (spin-polarised): 12 s (9 atoms, 180 k-points) and 26 s (18 atoms, 90 k-points) on 16 vCPUs (Intel Xeon).", "r²SCAN+rVV10 relaxation (9 atoms, 48 k-points, spin-polarised, 5 steps): 12 s on 16 vCPUs (Intel Xeon).", "r²SCAN+rVV10 single point with band energies, 3 runs (18 atoms, spin-polarised): from 16 s (12 k-points, bands at 12 k-points) to 57 s (90 k-points, bands at 58 k-points) on 16 vCPUs (Intel Xeon), summing to 1.7 min.", "r²SCAN+rVV10+SOC single point with band energies, 2 runs (18 atoms, 12 k-points): 32 s (with a search for the band edges over many further k-points) and 45 s (bands at 12 k-points) on 16 vCPUs (Intel Xeon).", "Together these used 66 vCPU-minutes."]}}